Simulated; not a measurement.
{"formula": "KLaTiO4", "space_group": "P4/nmm", "property": "lattice thermal conductivity", "of": {"temperature_K": 300}, "method": {"name": "the phonons' Boltzmann equation with three-phonon, four-phonon and isotope scattering, and wave-like tunnelling between branches, on forces from r²SCAN", "program": "The DFT code, phono3py 4.13 and FourPhonon 1.3, with our own scripts for the force constants", "known_error": "In our test of r²SCAN near 300 K on 44 crystals that are bonded in three dimensions, it lay typically 13% above single crystals' measured values and 50% above polycrystals', and one in ten was off by a factor of 2."}, "notes": ["The conductivity is a mean over directions, for the perfect lattice as it is at 0 K, whether or not that survives to this temperature.", "The force constants were fitted to the forces in 72 randomly displaced supercells, with Born charges found by perturbation theory with r²SCAN.", "The strongest bonds set the cubic forces' share, which says little of a loosely held atom.", "The carriers' medians are weighted by the heat that each mode carries, and that of the free path needn't be the product of the other two. These medians follow whichever modes still carry the heat, so more scattering can raise them.", "The carriers' speed along a direction is only its part that way, and the figures that name no direction are of the mean.", "Branches are counted from the lowest at each wavevector.", "The phonons' mesh has 507 wavevectors, and a listed mode's share of the heat is that of all its equivalent wavevectors together. The modes nearest Γ also stand for the longer waves that the mesh misses, so their shares, and those of the lowest frequencies, depend on the mesh.", "Tunnelling between branches is in the conductivity, and is left out of the shares of the heat and of the medians.", "An element's sites are numbered in the order in which the structure lists them.", "Wavevectors q are in the reciprocal axes of the conventional cell.", "The remaining notes are on the crystal's structure and ground state.", "The gap in r²SCAN is typically 20 to 30% too narrow, by our tests."], "caution": "Some of these results are doubtful; see the notes after them.", "structure": {"origin_choice": 2, "cell": {"a": 3.834, "c": 13.51}, "sites": [["K", "2c", 0.25, 0.25, 0.0928], ["La", "2c", 0.25, 0.25, 0.3947], ["Ti", "2c", 0.25, 0.25, 0.7592], ["O", "2c", 0.25, 0.25, 0.5688], ["O", "2c", 0.25, 0.25, 0.888], ["O", "4f", 0.75, 0.25, 0.2718]], "relaxed_in": "r²SCAN", "starting_structure": "a measured one from the Crystallography Open Database"}, "values": {"conductivity_W_per_m_K": 3.9, "conductivity_by_axis_W_per_m_K": {"a": 5.0, "b": 5.0, "c": 1.7}, "isotopically_pure_conductivity_W_per_m_K": 3.9, "conductivity_in_100_nm_grains_W_per_m_K": 2.9, "conductivity_by_axis_within_one_100_nm_grain_W_per_m_K": {"a": 3.8, "b": 3.8, "c": 1.0}, "frequency_below_which_heat_is_carried_in_100_nm_grains_cm-1": {"50%": 109, "90%": 394}, "percent_of_heat_by_the_lowest_three_branches_in_100_nm_grains": 41, "lattice_thermal_diffusivity_mm2_per_s": 1.6, "isochoric_heat_capacity_MJ_per_m3_K": 2.38, "heat_carriers": {"median_free_path_nm": 14, "median_speed_km_per_s": 3.1, "median_lifetime_ps": 5.0, "percent_of_heat_capacity_that_carries_half_the_heat": 1.0}, "heat_carriers_along_the_best_direction": {"median_speed_km_per_s": 2.6, "median_lifetime_ps": 4.0, "percent_of_heat_capacity_that_carries_half_the_heat": 0.88}, "heat_carriers_along_the_worst_direction": {"median_speed_km_per_s": 1.8, "median_lifetime_ps": 17, "percent_of_heat_capacity_that_carries_half_the_heat": 0.03}, "frequency_below_which_heat_is_carried_cm-1": {"50%": 67, "90%": 374}, "percent_of_heat_by_frequency_cm-1": {"0 to 50": 41, "50 to 100": 21, "100 to 150": 9, "150 to 200": 4, "200 to 250": 4, "250 to 300": 3, "300 to 350": 5, "350 to 400": 7, "400 to 450": 3, "over 450": 3}, "percent_of_heat_by_branch": {"1": 26, "2": 20, "3": 10, "4": 3, "5": 4, "6": 1, "7 to 42": 35}, "modes_that_carry_the_most_heat": [{"branch": 1, "at": "q = (1/13, 0, 0)", "equivalent_wavevectors": 4, "frequency_cm-1": 20, "speed_km_per_s": 3.4, "lifetime_ps": 110, "percent_of_heat": 9.7}, {"branch": 3, "at": "q = (1/13, 0, 0)", "equivalent_wavevectors": 4, "frequency_cm-1": 42, "speed_km_per_s": 5.8, "lifetime_ps": 16, "percent_of_heat": 4.1}, {"branch": 2, "at": "q = (1/13, 0, 1/3)", "equivalent_wavevectors": 8, "frequency_cm-1": 33, "speed_km_per_s": 3.1, "lifetime_ps": 22, "percent_of_heat": 3.5}, {"branch": 2, "at": "q = (0, 0, 1/3)", "equivalent_wavevectors": 2, "frequency_cm-1": 20, "speed_km_per_s": 1.8, "lifetime_ps": 180, "percent_of_heat": 3.2}, {"branch": 1, "at": "q = (0, 0, 1/3)", "equivalent_wavevectors": 2, "frequency_cm-1": 20, "speed_km_per_s": 1.8, "lifetime_ps": 180, "percent_of_heat": 3.2}, {"branch": 1, "at": "q = (1/13, 1/13, 0)", "equivalent_wavevectors": 4, "frequency_cm-1": 30, "speed_km_per_s": 3.7, "lifetime_ps": 32, "percent_of_heat": 3.0}, {"branch": 2, "at": "q = (1/13, 0, 0)", "equivalent_wavevectors": 4, "frequency_cm-1": 27, "speed_km_per_s": 3.9, "lifetime_ps": 23, "percent_of_heat": 2.7}, {"branch": 2, "at": "q = (1/13, 1/13, 1/3)", "equivalent_wavevectors": 8, "frequency_cm-1": 40, "speed_km_per_s": 3.1, "lifetime_ps": 17, "percent_of_heat": 2.2}], "heat_capacity_weighted_anharmonic_linewidth_percent_of_frequency": 3.6, "cubic_forces_at_classical_thermal_displacements_percent_of_harmonic": 14, "four_phonon_percent_of_heat_carrying_phonons_scattering": 14, "tunnelling_percent_of_conductivity": 11}, "ground_state": {"method": "r²SCAN", "program": "dft", "energy_above_hull_meV_per_atom": 0, "magnetic_order": "none"}, "notes_on_the_results": {"notes": ["The conductivity would be 18% higher without four-phonon scattering, and unchanged in the relaxation-time approximation.", "Our own correction for the longest sound waves, which phono3py's mesh samples poorly, gives 13% of the conductivity.", "The grains' walls are taken to scatter every phonon. The conductivity in grains includes 0.41 W/(m K) of tunnelling, which was calculated again with the walls' scattering added to the modes' widths. The values by axis within one grain include tunnelling.", "Tunnelling isn't calculated again for the mean values without four-phonon scattering and with one isotope of each element, but is held at 0.41 W/(m K).", "By the fitted force constants, the lowest optical mode at Γ is 62 cm⁻¹, moving the atoms mostly perpendicular to c, with 59% of its kinetic energy on La, 15% on Ti, 15% on O (10% on O3) and 11% on K; and the lowest mode of the waves that double the cell, at Z, is 24 cm⁻¹, moving the atoms mostly perpendicular to c, with 55% of its kinetic energy on La, 21% on O (12% on O3) and 15% on Ti. Under 40 cm⁻¹ the fit can be off by tens of cm⁻¹, and can hide a weak instability. A mode can be low because its atoms are heavy, so these shares needn't show which atom is held most loosely.", "In its harmonic spectrum, by frozen waves, a mode at Γ or on the zone's boundary is too soft, beside the calculation's noise, to be sure of its frequency or that it's real."]}, "run_times": {"this_property": ["Drawing of randomly displaced supercells: 1 s on 4 vCPUs (Intel Xeon).", "r²SCAN single point, 50 runs: from 9 s (56 atoms, 6 k-points) to 20 s (70 atoms, 2×2×2 k-mesh) on 16 vCPUs (AMD EPYC), summing to 10 min.", "r²SCAN single point, 26 runs: from 19 s (42 atoms, 6 k-points) to 32 s (42 atoms, 8 k-points) on 4 vCPUs (AMD EPYC), summing to 9.6 min.", "r²SCAN DFPT permittivity and Born charges with their ground state (14 atoms, 50 k-points, further k-points of its own for the field's response): 12 s on 16 vCPUs (AMD EPYC).", "phono3py and FourPhonon, phonon Boltzmann transport with three-phonon scattering and randomly sampled four-phonon processes, after a fit of force constants to given forces (14 atoms, 507 three-phonon q-points): 3.0 min on 16 vCPUs (AMD EPYC).", "Together these used 4.3 vCPU-hours."]}}